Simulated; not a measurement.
{"step": "Ni(acac)* + H* → Ni* + Hacac*", "abbreviations": {"Hacac": "acetylacetone (enol), C5H8O2", "acac": "acetylacetonate, C5H7O2"}, "face": "NiSi(010)", "about": "Part of a network of reactions for the thermal atomic layer deposition of NiSi on itself. The slab was cut from the crystal at rev-vdW-DF2's lattice (a = 5.156, b = 3.364, c = 5.600 Å), and is 6.7 Å thick, with its lowest 40% of atoms held and Ni and Si outermost. In rev-vdW-DF2 its surface energy is 16% above that of the lowest face that was tried, (111), at chemical potentials midway between those of the film's equilibria with its two neighbouring solids. In rev-vdW-DF2's tests of this slab with Cl, CO and an adatom, a finer k-mesh than the energies' moved an energy of adsorption by up to 0.01 eV (0.9%), a wider cell (where the site was the same) by 0.05 eV (3.9%), and more held layers by 0.03 eV (2.3%), where the percentages are of those energies' mean size. Large adsorbates in the wide cell also shift the top atoms sideways, by up to 0.5 Å, which those tests don't cover. ", "method": "Plane-wave PAW DFT in our DFT code. rev-vdW-DF2 made the structures and vibrations, from starts that learned potentials proposed, and r²SCAN+rVV10, optB88-vdW and RPBE are single points on those structures. optB88-vdW is close kin to rev-vdW-DF2, so their agreement shows little, and RPBE has no dispersion, so it binds large fragments too weakly. A star marks what is adsorbed. Each fragment is alone in its cell on a clean face, where a film that grows is crowded and rough. Energies are electronic, with no zero-point energy unless they say so. The slab is Ni40Si40, with its lowest 32 atoms held, in a cell of 1.16 nm² by 25 Å, with a dipole correction. Its k-mesh is 2×2 shifted for structures and 3×3 shifted for energies, which are extrapolated from a Gaussian smearing of 0.2 eV. Each energy had a search for lower electronic states. rev-vdW-DF2's also tested for a magnet, and the other methods have spin only where it found one. Wavenumbers are with the slab held still, so by the reduced mass the stretch of a bond to one of its atoms is too low, by up to about half where that atom is much the lighter. Reactants and products are each at their lowest found, and apart, from runs that aren't among those timed here. Atoms count as bonded within 1.22 times the sum of their covalent radii plus 0.1 Å, and hollows of different stacking aren't told apart.", "search": "The learned potential PET-MAD began 32 scans, and refined the lowest, which it also tried at 24 other places. Another learned potential climbed from 32 copies of the lowest tops. DFT tried 3 of the lowest paths, and a lower one may exist. Moves between sites and conformers are taken to be faster than the step. One calculator jumped between all these structures, which is the likely cause of any warning on its trajectory's energy.", "known_errors": ["Against 15 barriers of small molecules on Ru, Rh, Ir and NiAl, derived from measurements (three are those of functionals that match molecular beams, one of them RPBE), the mean absolute error was 0.41 eV (46% of the mean size) in rev-vdW-DF2, 0.50 (55%) in r²SCAN+rVV10, 0.35 (39%) in optB88-vdW and 0.16 (18%) in RPBE. On average rev-vdW-DF2 put the 7 from the gas 0.56 eV (77%) too low, the 5 splittings on the surface 0.29 eV (31%) too low and the 3 recombinations 0.28 eV (22%) too high. In rev-vdW-DF2, 29 differences between them of over 0.2 eV (0.87 on average) were 58% off, and 86% had the right sign. So rev-vdW-DF2 missed our pass mark (0.2 eV and 25%, with differences under 50% off and 85% right in sign). RPBE met it. Trends between faces are barely tested. No measured case had a halogen, a precursor or a large ligand, or was on Mo or a silicide.", "In all 26 whole reactions that were checked against tabulated enthalpies (of metal halides, carbonyls and RuO₄), all four methods put the way from the gaseous precursor to the film too far uphill, by a mean 1.6 to 1.9 eV a molecule (47% to 57% of the mean size). Their spread doesn't show this error, and how it's shared among the steps is unknown.", "A random 162 steps were searched again on PET-MAD alone, about three times as hard and from another seed. In rev-vdW-DF2 its top was over 0.1 eV lower (about 14% of a typical barrier) in 24, and that much higher in 11. Only 10 of the lower ones were converged saddles that lead to the products, and those were at most 0.5 eV lower.", "As a test of the program alone, VASP made r²SCAN+rVV10 single points on the same structures for 1099 steps of smaller fragments without spin. Its barriers differed from our DFT code's by a mean 0.004 eV (0.6% of their mean size), and by at most 0.03."], "outcome": "The top is a saddle that was converged on DFT's forces, with a negative curvature along its mode. DFT relaxations from its two sides gave the structures before and after it. Those could stop at 0.05 eV/Å, so either may be a shelf and no true minimum. It's the highest point of a path of several stages, not all of which DFT followed.", "top_above_the_reactants_eV": {"rev-vdW-DF2": 1.25, "r²SCAN+rVV10": 1.51, "optB88-vdW": 1.3, "RPBE": 0.96, "range": "0.55 eV, 44% of their mean size (0.26 eV without RPBE)"}, "reaction_energy_eV": {"rev-vdW-DF2": -0.38, "r²SCAN+rVV10": -0.39, "optB88-vdW": -0.31, "RPBE": -0.31, "range": "0.08 eV, 23% of their mean size (0.08 eV without RPBE)", "signs": "agree"}, "rates": {"about": "By transition-state theory, at kT/h over the highest in free energy of the top and the two sides, with no tunnelling, diffusion or count of equivalent paths. Where two fragments meet, a constant is per site, and is to be multiplied by both coverages. The adsorbate's atoms vibrate harmonically on a rigid slab, with imaginary modes and those under 50 cm⁻¹ raised to that, which understates the entropy of what is loosely bound.", "°C": [200, 300, 400], "forward": {"rev-vdW-DF2_zero_point_change_to_the_top_eV": -0.11, "rev-vdW-DF2_prefactor_over_the_top_at_300_°C_per_s": "3.3e+14", "log10_rate_constant_per_s": {"rev-vdW-DF2": [2.3, 4.5, 6.1], "r²SCAN+rVV10": [-0.5, 2.2, 4.1], "optB88-vdW": [1.7, 4.0, 5.7], "RPBE": [5.3, 7.0, 8.2], "range": [5.8, 4.8, 4.1], "range_without_RPBE": [2.8, 2.3, 2.0]}}, "backward": {"rev-vdW-DF2_zero_point_change_to_the_top_eV": -0.19, "rev-vdW-DF2_prefactor_over_the_top_at_300_°C_per_s": "2.9e+14", "log10_rate_constant_per_s": {"rev-vdW-DF2": [-0.9, 1.9, 3.9], "r²SCAN+rVV10": [-3.8, -0.5, 1.8], "optB88-vdW": [-0.8, 2.0, 3.9], "RPBE": [2.9, 5.0, 6.5], "range": [6.7, 5.5, 4.7], "range_without_RPBE": [3.0, 2.5, 2.1]}}}, "in_rev-vdW-DF2": {"apart": {"Ni(acac)*": "Ni to 4 Ni and 3 Si; C to 1 Si; O to 1 Si (×2); C to 1 Ni (×2)", "H*": "H to 1 Si", "Ni*": "Ni to 4 Ni and 3 Si", "Hacac*": "O to 1 Si (×2); C to 1 Ni; C to 1 Si"}, "along_the_path": {"before": {"eV_against_the_top_on_the_structures_mesh": -0.71, "parting_Ni1–C8_Å": 2.16, "forming_O15–H16_Å": 3.35, "bonded": "Ni to 4 Ni and 3 Si; O to 1 Si; H to 2 Ni"}, "top": {"eV_against_the_top_on_the_structures_mesh": 0.0, "parting_Ni1–C8_Å": 2.07, "forming_O15–H16_Å": 1.46, "bonded": "Ni to 4 Ni and 3 Si; O to 1 Si; H to 1 Ni"}, "after": {"eV_against_the_top_on_the_structures_mesh": -0.84, "parting_Ni1–C8_Å": 2.06, "forming_O15–H16_Å": 0.99, "bonded": "Ni to 4 Ni and 3 Si; C to 1 Ni and 1 Si; O to 1 Si"}}, "at_the_top": {"bonds_to_the_slab_Å": {"Ni1–Si(s)": [2.23, 2.25, 2.44], "Ni1–Ni(s)": [2.42, 2.64, 2.64, 2.67], "O7–Si(s)": [1.73], "H16–Ni(s)": [1.7]}, "own_bonds_Å": {"Ni1–C6": 2.33, "C2–C6": 1.51, "C6–O7": 1.39, "Ni1–C8": 2.07, "C6–C8": 1.43, "C8–C10": 1.45, "C10–C11": 1.5, "C10–O15": 1.27}, "bader_charge_e": -0.98, "bader_charges_e": {"Ni1": -0.11, "C2": 0.01, "C6": 0.43, "O7": -1.31, "C8": -0.13, "C10": 0.79, "C11": 0.01, "O15": -1.06}, "work_function_eV": {"clean": 5.01, "with_it": 4.34}, "d_band_centre_of_the_bonded_atoms_when_clean_eV": -2.02, "largest_move_of_a_slab_atom_Å": 0.26, "wavenumbers_cm-1": "972i 51 70 89 103 108 159 180 193 200 210 231 243 279 341 382 419 473 564 580 619 730 779 849 858 933 967 981 987 994 1100 1188 1262 1341 1343 1375 1407 1417 1422 1433 1502 2901 2944 2962 3006 3044 3056 3076", "structure_Å": "Ni1 0.00 0.00 0.56; C2 -1.72 -2.02 2.81; H3 -2.31 -1.14 3.08; H4 -1.43 -2.56 3.74; H5 -2.33 -2.72 2.22; C6 -0.42 -1.67 2.13; O7 0.29 -2.78 1.68; C8 0.36 -0.53 2.53; H9 1.42 -0.69 2.69; C10 -0.23 0.67 3.08; C11 0.63 1.59 3.89; H12 1.69 1.46 3.66; H13 0.32 2.63 3.72; H14 0.48 1.36 4.96; O15 -1.46 0.97 2.91; H16 -1.73 0.65 1.51; Si(s) -1.07 0.12 -1.63; Ni(s) 1.14 1.07 -1.57; Ni(s) 0.53 -1.52 -1.57; Si(s) 2.06 -0.53 -0.09; Si(s) -0.17 2.18 0.05; Ni(s) -2.34 1.09 -0.02; Ni(s) -1.88 -1.40 -0.06; Si(s) -0.26 -3.06 0.06"}}, "run_times": ["a search for a fragment's poses with the learned potential PET-MAD (95 atoms): 1,265 s on 16 vCPUs (AMD EPYC).", "a search for a step's saddles with the learned potential PET-MAD (96 atoms): 2,353 s on 16 vCPUs (Intel Xeon).", "rev-vdW-DF2 search for a saddle and its ends in our DFT code, with the learned potential PET-MAD choosing the steps, 2 runs (96 atoms): 814 to 1,585 s each on 16 vCPUs (AMD EPYC).", "rev-vdW-DF2 relaxation of a slab in our DFT code (80 atoms): 40 s on 16 vCPUs (Intel Xeon).", "rev-vdW-DF2 single point on a slab in our DFT code, with a search for lower electronic states, 3 runs (80 to 96 atoms): 38 to 545 s each on 16 vCPUs (Intel Xeon).", "r²SCAN+rVV10 single point on a slab in our DFT code, with a search for lower electronic states, 2 runs (80 to 96 atoms): 477 to 538 s each on 16 vCPUs (Intel Xeon).", "optB88-vdW single point on a slab in our DFT code, with a search for lower electronic states, 2 runs (80 to 96 atoms): 35 to 79 s each on 16 vCPUs (AMD EPYC).", "RPBE single point on a slab in our DFT code, with a search for lower electronic states, 2 runs (80 to 96 atoms): 28 to 47 s each on 16 vCPUs (AMD EPYC, Intel Xeon).", "searches for saddles and their ends with a learned potential, and not DFT (96 atoms): 23 s on one shared H100.", "rev-vdW-DF2 force constants of an adsorbate by finite differences in our DFT code, 3 runs (96 atoms): 582 to 806 s each on 16 vCPUs (AMD EPYC, Intel Xeon)."]}